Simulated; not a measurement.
{"formula": "Sr2Au4Ga3Al", "space_group": "P-4m2", "property": "plasma frequency and Fermi velocity", "method": {"name": "r²SCAN", "program": "The DFT code and BoltzTraP2 26.3.1", "known_error": "In our tests on 28 metals, its plasma frequencies missed the measured ones by 13% in the median and were mostly too high, most of all in the magnets Fe and FeSn, at 1.7 and 2.6 times the measured."}, "notes": ["BoltzTraP2 interpolated the bands from 654 irreducible k-points. The sums over the Fermi surface are at 300 K, without spin–orbit coupling. The plasma frequency is Drude's, unscreened. All electrons are taken to have one mean free path λ, which isn't calculated. Correlations that make electrons heavier are left out."], "values": {"plasma_frequency_eV": 5.06, "rms_fermi_velocity_1e5_m_per_s": 7.19, "resistivity_times_mean_free_path_1e-16_ohm_m2": 14.2, "lowest_plasma_frequency_eV": 3.65, "highest_plasma_frequency_eV": 5.64, "resistivity_times_mean_free_path_along_best_axis_1e-16_ohm_m2": 11.2, "resistivity_times_mean_free_path_along_worst_axis_1e-16_ohm_m2": 31.6}, "structure": {"cell": {"a": 4.493, "c": 10.564}, "sites": [["Sr", "2g", 0, 0.5, 0.2473], ["Au", "1a", 0, 0, 0], ["Au", "1b", 0.5, 0.5, 0], ["Au", "2g", 0, 0.5, 0.6272], ["Ga", "1c", 0.5, 0.5, 0.5], ["Ga", "2g", 0, 0.5, 0.8733], ["Al", "1d", 0, 0, 0.5]], "relaxed_in": "r²SCAN", "starting_structure": "a calculated one from the Alexandria database"}, "ground_state": {"method": "r²SCAN", "program": "dft", "energy_above_hull_meV_per_atom": 4, "magnetic_order": "none"}, "notes_on_the_results": {"notes": ["The plasma frequency is 5.64 eV in the ab plane and 3.65 along c, with a root mean square of 5.06. On their own k-mesh, these sums have 0.40 states per eV and atom at the Fermi level.", "The resistivity times λ is 11.2 × 10⁻¹⁶ Ω m² in the ab plane and 31.6 along c, with a harmonic mean of 14.2."]}, "run_times": {"this_property": ["r²SCAN single point with band energies (10 atoms, 216 k-points, bands at 50 k-points): 47 s on 4 vCPUs (AMD EPYC).", "r²SCAN single point with band energies, 6 runs (10 atoms, 216 k-points): from 19 s (bands at 105 k-points) to 62 s (bands at 654 k-points) on 16 vCPUs (AMD EPYC), summing to 3.9 min.", "BoltzTraP2, band interpolation and Boltzmann transport, 4 runs (10 atoms): from 8 s (7 bands, 50 irreducible k-points) to 15 s (8 bands, 654 irreducible k-points) on 4 vCPUs (AMD EPYC), summing to 46 s.", "Together these used 68 vCPU-minutes."]}}